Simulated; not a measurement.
{"formula": "SrCaGe", "space_group": "Pnma", "property": "effective masses", "method": {"name": "r²SCAN without spin–orbit coupling or phonons, as the bare bands' conductivity masses, averaged over each edge's carriers at 300 K", "program": "The DFT code and BoltzTraP2 26.3.1", "known_error": "In our tests against HSE06 with spin–orbit coupling, r²SCAN's mean masses were 8% off for the electrons of 12 semiconductors and 13% off for the holes of nine, which were mostly too light."}, "notes": ["A carrier's mass is the harmonic mean over directions.", "The distance to the next band is the least at one k-point, among the states within 0.1 eV of the edge.", "Coordinates of k are in the reciprocal axes of the conventional cell."], "structure": {"cell": {"a": 8.122, "b": 4.95, "c": 9.112}, "sites": [["Sr", "4c", 0.0217, 0.25, 0.1788], ["Ca", "4c", 0.1474, 0.25, 0.5747], ["Ge", "4c", 0.268, 0.25, 0.8953]], "relaxed_in": "r²SCAN", "starting_structure": "a measured one from the Crystallography Open Database"}, "values": {"electron_mass_mₑ": 0.29, "electron_masses_by_direction_mₑ": {"along b": 0.13, "along c": 0.6, "along a": 0.83}, "electron_density_of_states_mass_mₑ": 0.41, "effective_density_of_conduction_states_at_300_K_per_cm3": 6.5e+18, "conduction_bottom_at": "Γ", "distance_to_the_next_conduction_band_eV": 0.64, "hole_mass_mₑ": 0.72, "hole_masses_by_direction_mₑ": {"along a": 0.4, "along b": 0.71, "along c": 4.7}, "hole_density_of_states_mass_mₑ": 1.9, "effective_density_of_valence_states_at_300_K_per_cm3": 6.6e+19, "valence_top_at": "near k = (0, 0.04, 0)", "distance_to_the_next_valence_band_eV": 0.0}, "ground_state": {"method": "r²SCAN", "program": "dft", "energy_above_hull_meV_per_atom": 0, "magnetic_order": "none"}, "notes_on_the_results": {"notes": ["The remaining notes are on the crystal's structure and ground state.", "At its size, the gap in r²SCAN is typically 20 to 40% too narrow, by our tests, and can be under half the real one."]}, "run_times": {"this_property": ["r²SCAN single point with band energies, 2 runs (12 atoms, 60 k-points): 11 s (bands at 1 k-point) and 20 s (bands at 36 k-points) on 4 vCPUs (AMD EPYC).", "r²SCAN single point with band energies, 5 runs (12 atoms, 60 k-points): from 19 s (bands at 175 k-points) to 55 s (bands at 320 k-points) on 16 vCPUs, summing to 2.4 min.", "BoltzTraP2, band interpolation and Boltzmann transport (12 atoms, 8 bands, 678 irreducible k-points): 13 s on 4 vCPUs (Intel Xeon).", "Together these used 41 vCPU-minutes."]}}